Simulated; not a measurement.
{"what": "Modifying a surface, as before an etch: OH replaced by Br, on hydroxylated monoclinic ZrO₂(-111), with 4.5 bridging OH per nm²", "coverage": "6 exchanges in the cell, which is 4.5 per nm², or 2 for each (1×1) cell of the unreconstructed face", "series": "The coverage changes, through 1, 2, 4 and 6 in the cell.", "method": "Plane-wave PAW DFT in our DFT code, with a smooth cutoff centred on 570 eV, a Γ-centred 2×2 mesh, a dipole correction, and Gaussian smearing of 0.02 eV, extrapolated to zero. Slabs and gases were relaxed in r²SCAN+rVV10. RPBE, rev-vdW-DF2 and HSE06 are single points on the r²SCAN+rVV10 structures and lattice, and of those only rev-vdW-DF2 has dispersion. The cell keeps the untreated lattice, so a modified layer can be strained. Energies have no zero-point, thermal or spin–orbit terms, and none is a barrier. Each slab's energy had a search for lower electronic states, spin-polarised ones included (a lighter one in HSE06). Each gas is the lowest of a few shapes, in each functional's own lowest spin, which needn't be the measured ground state.", "starting_surface": "Zr₃₆H₁₂O₇₈, over 133.1 Å². The slab was cut from the bulk crystal, with 3 trilayers, of which the lowest is held. Water was split on it, at places that were sought with the learned potential PET-MAD and ranked in r²SCAN+rVV10. Its back has the same ending, which is held too. Every OH bridges two Zr, whereas half of those on the like face of HfO₂ are terminal, so the two differ in their sites as well as their cation.", "search": "Basin hopping with short anneals, on the learned potentials PET-MAD-XS and PET-MAD-S (1.6), which have no spin, tried 10,436 structures, with the added atoms on the surface, in its bonds and beneath it. The lowest structures on like materials and with other added elements were also tried here, first on a learned potential. The surface's own atoms could move, but none was added or lost beyond the exchange, which fixes only the net composition. A structure didn't count if a molecule had come off (but for a hydride that hydrogen bonds hold), if two like added atoms had bonded, if one lay among the held atoms, or if it stood over 6 Å above the starting top. DFT calculated 16 of them and relaxed 2, with PET-MAD-S choosing the optimiser's steps. The lowest in this cell needn't be the real surface's form, nor one that it can reach.", "known_errors": "This surface's values haven't been checked against measurements. On elemental metals, r²SCAN+rVV10 overbound 14 measured adatoms by a mean 12% of their bonds (0.41 eV), and RPBE erred by 5%. Against nine measured enthalpies of reactions among main-group gases, the bare electronic energies were off by a mean 2% (0.16 eV) in r²SCAN+rVV10, 8% in RPBE, 5% in rev-vdW-DF2 and 2% in HSE06. Against four of tungsten's fluorides, which also lack spin–orbit coupling, r²SCAN+rVV10 overbound by a mean 7% (0.9 eV). Removal energies haven't been checked against measurements, and aren't etch rates. They can jump by several eV between coverages, with how well the hole heals. Of about 1,600 whose remaining atoms another calculation also reached, a fifth were over 10% lower with the rest in its lowest known form. RPBE's removal energies can be far below the others'. In one test each on Si, TiN and HfO₂, relaxing the slabs in RPBE at its own volume raised them by 1, 5 and 19% (up to 0.65 eV), which closed under a fifth of that difference. A second search, twice as hard and from another seed, ended over 0.05 eV a cell above or below the first in 3 of 78 plain overlayers, and in 33 of 76 rebuilt layers. Those 33 differed by a median 3% of the mean reaction energy (0.04 eV), and four by over 10%. On the same structures and one k-point, VASP differed from our DFT code by a mean 0.7% in both 173 reaction energies (0.01 eV) and 100 removal energies (0.03 eV).", "lowest_structure_in_r²SCAN+rVV10": "The added atoms lie on the surface, and break none of its back bonds.", "reaction_energies_eV (negative is downhill)": [{"reaction": "OH(surface) + HBr(g) → Br(surface) + H₂O(g)", "mean_from_the_starting_surface": {"r²SCAN+rVV10": -0.38, "RPBE": -0.24, "rev-vdW-DF2": -0.32, "HSE06": -0.37}, "methods_on_its_sign": "they agree", "mean_from_4_to_6_in_the_cell": {"r²SCAN+rVV10": -0.05, "RPBE": 0.1, "rev-vdW-DF2": -0.02, "HSE06": -0.02}}, {"reaction": "OH(surface) + 1/2 Br₂(g) → Br(surface) + 1/2 O₂(g) + 1/2 H₂(g)", "mean_from_the_starting_surface": {"r²SCAN+rVV10": 1.58, "RPBE": 1.65, "rev-vdW-DF2": 1.66, "HSE06": 1.71}, "methods_on_its_sign": "they agree"}], "taking_off_an_atom": {"about": "The energy to take one atom of the surface into the gas, alone or with ligands from within 5 Å. PET-MAD-S ranked up to 12 unlike atoms that have enough within that reach, mostly with only their own and the nearest others, and DFT relaxed what the easiest of those left behind. That had no further search, so each value is an upper bound on its reaction's energy in this cell. A lone atom was taken from a modified site. Bonds and moves are net changes, since a like atom can drop into the hole. Only these products were tried.", "from_this_surface": [{"leaves_as": "ZrBr₄(g)", "its_unpaired_electrons_in_r²SCAN+rVV10": 0, "energy_eV": {"r²SCAN+rVV10": 7.68, "RPBE": 3.1, "rev-vdW-DF2": 6.68, "HSE06": 5.87}, "methods_on_the_sign": "they agree", "bonds_cut": {"Zr–Br": 8, "Zr–O": 6}, "its_ligands": "It had none of its 4 ligands, and took 4 from other atoms.", "atoms_tried": 1, "largest_move_of_the_rest_Å": 1.32}]}, "the_modified_layer": {"about": "All in r²SCAN+rVV10, as means over each group. For the surface's own atoms, two numbers are the values before and after the modification. Bonds are judged by distance. A back bond joins two of the starting surface's atoms, other than H and terminal groups, and counts as broken once it's 25% longer or another atom has gone into it. ICOHP (more negative for a stronger covalent bond, and not a bond energy) and the bond order ICOBI come from our DFT code's own, still provisional projection, and compare only between bonds of the same elements. Bader's charges are left out where their basins are in doubt. Löwdin's depend on the projection, and show only trends.", "added_atoms": [{"atoms": "6 Br, bonded to 2 Zr", "height_over_those_Å": 2.15, "Bader_charge_e": -0.64, "Löwdin_charge_e": -0.3, "Br–Zr": {"length_Å": 2.822, "range_Å": [2.69, 3.06], "ICOHP_eV": -2.6, "ICOBI": 0.47}}], "lowest_and_highest_added_atom_over_the_starting_top_Å": [0.04, 0.29], "mean_distance_to_the_nearest_like_added_atom_Å": {"Br": 3.6}, "the_surface's_atoms": [{"atoms": "6 Zr, bonded to 1 Br of the added atoms", "rise_Å": -0.01, "Bader_charge_e": [2.67, 2.63], "change_of_Löwdin_charge_e": -0.09, "back_bonds_an_atom": {"before": 7.0, "kept": 6.0, "lost_in_the_exchange": 1.0}, "kept_back_bonds": {"to": "O", "length_Å": [2.169, 2.155], "ICOHP_eV": [-3.95, -4.03], "ICOBI": [0.518, 0.527]}}, {"atoms": "3 Zr, bonded to 2 Br of the added atoms", "rise_Å": -0.04, "Bader_charge_e": [2.7, 2.61], "change_of_Löwdin_charge_e": -0.16, "back_bonds_an_atom": {"before": 7.0, "kept": 5.0, "lost_in_the_exchange": 2.0}, "kept_back_bonds": {"to": "O", "length_Å": [2.167, 2.136], "ICOHP_eV": [-4.07, -4.27], "ICOBI": [0.555, 0.575]}}], "broken_back_bonds_in_the_cell": 0}, "levels_eV": {"about": "The edges are the highest filled and lowest empty levels on the mesh, from the vacuum over the top face. The whole slab's are often states of its untreated back. They are a thin slab's, which may be surface states, and aren't the bulk's ionisation energy or electron affinity.", "edges": {"r²SCAN+rVV10": {"before": {"whole_slab": [-6.5, -2.13]}, "after": {"whole_slab": [-7.16, -3.79]}}, "HSE06": {"before": {"whole_slab": [-7.2, -1.72]}, "after": {"whole_slab": [-7.68, -3.4]}}}, "rise_of_the_vacuum_level_over_the_held_atoms'_potential": {"r²SCAN+rVV10": 1.67, "RPBE": 1.61, "rev-vdW-DF2": 1.54, "HSE06": 1.68}}, "other_structures": {"others_that_r²SCAN+rVV10_relaxed_to_within_0.01_to_0.2_eV_a_cell": 0, "some_with_other_sites_or_bonds (which needn't be the next lowest)": [{"r²SCAN+rVV10_energy_above_this_one_eV_a_cell": 1.89, "added_atoms": "5 Br bonded to 2 Zr; 1 Br bonded to 3 Zr. Broken bonds of the surface's own: 1. New ones: 2."}]}, "structure": {"about": "Relaxed in r²SCAN+rVV10, in Cartesian Å, and without its 81 deepest atoms.", "cell": [[11.97, 0.0, 0.0], [-4.981, 11.115, 0.0], [0.0, 0.0, 30.0]], "added": ["Br 8.37 3.11 12.72", "Br 2.72 6.82 12.72", "Br -2.93 10.52 12.72", "Br 1.15 10.04 12.47", "Br 6.80 6.34 12.47", "Br 0.48 2.63 12.47"], "others": ["O 3.35 1.78 11.06", "O 4.02 9.19 11.06", "O -2.30 5.48 11.06", "Zr -0.66 11.03 10.74", "Zr 4.99 7.33 10.74", "Zr -1.33 3.62 10.74", "O 4.15 5.28 10.73", "O 9.80 1.57 10.73", "O -1.50 8.98 10.73", "O 6.47 8.90 10.69", "O 5.80 1.49 10.69", "O 0.15 5.20 10.69", "Zr 5.26 10.73 10.36", "Zr 4.59 3.32 10.36", "Zr -1.06 7.02 10.36", "Zr 7.72 2.05 10.30", "Zr -3.58 9.46 10.30", "Zr 2.07 5.75 10.30", "O 0.25 0.19 10.18", "O 0.92 7.60 10.18", "O 6.57 3.89 10.17", "Zr 2.22 9.16 10.03", "Zr 7.87 5.46 10.03", "Zr 1.56 1.75 10.03", "O 8.08 0.04 9.66", "O -3.22 7.45 9.66", "O 2.43 3.75 9.66", "O 3.31 7.36 9.44", "O -2.34 11.07 9.44", "O 8.96 3.66 9.43", "O 0.48 10.24 9.24", "O 6.13 6.54 9.24", "O -0.19 2.83 9.24"]}, "run_times": ["r²SCAN+rVV10 relaxation of the starting surface in our DFT code, with other functionals' single points (126 atoms): 609 s on 16 vCPUs (AMD EPYC).", "r²SCAN+rVV10 relaxations of a gas in our DFT code, with other functionals' single points, 6 runs (2 to 5 atoms): 29 to 800 s each on 8 vCPUs (AMD EPYC, Intel Xeon).", "r²SCAN+rVV10 relaxations with the treatment undone, in our DFT code (126 atoms): 644 s on 16 vCPUs (Intel Xeon).", "HSE06 single points in our DFT code, from r²SCAN+rVV10's states, 2 runs (120 to 126 atoms): 54 to 90 s each on one H200.", "basin hopping on the learned potentials PET-MAD-XS and PET-MAD-S (1.6), 2 runs (120 atoms): 1,106 to 1,313 s each on 16 vCPUs (AMD EPYC).", "r²SCAN+rVV10 relaxations of a coverage's candidates in our DFT code, with other functionals' single points (120 atoms): 1,896 s on 16 vCPUs (AMD EPYC).", "relaxations with a learned potential, and not DFT, 2 runs (120 atoms): 1 s each on one shared H100.", "r²SCAN+rVV10 relaxations of the surfaces that products leave behind, in our DFT code, with other functionals' single points (115 atoms): 901 s on 16 vCPUs (Intel Xeon)."]}